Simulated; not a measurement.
{"material": "amorphous Al₅₈Si₂₂Sr₂₀ oxide", "nominal_atomic_percent": {"Al": 23.11, "O": 60.16, "Si": 8.76, "Sr": 7.97}, "how_its_cells_were_made": "The learned potential PET-MAD-S 1.6 cooled 6 melts of about 102 atoms (starting temperature 3700 to 4500 K) at 81 to 99 K/ps, with its pressure corrected to DFT's, to 45% of their starting temperature, and then to 300 K in a few ps. VASP, in r²SCAN+rVV10 without spin, then relaxed each glass's atoms and volume at 0 K. Springs kept the hot anions from pairing. So fast a quench leaves more disorder than a real glass has, and the composition may really crystallise or unmix.", "cell": "Number 5 of 6. One cell's values scatter about the glass's.", "atoms_in_the_cell": {"Al": 24, "O": 62, "Si": 9, "Sr": 8}, "structure": {"method": "A learned potential's quench, last relaxed in r²SCAN+rVV10 by our DFT code.", "cubic_cell_side_angstrom": 11.01, "positions_angstrom": {"Al": [[4.65, 0.13, 8.32], [4.15, 8.31, 9.76], [8.94, 3.76, 9.64], [4.07, 10.58, 5.31], [2.1, 10.43, 9.74], [10.66, 4.35, 0.53], [7.97, 10.13, 1.2], [4.51, 5.66, 10.76], [1.47, 3.86, 2.65], [2.44, 2.38, 4.66], [5.74, 2.97, 4.56], [6.87, 0.53, 6.26], [3.03, 0.7, 2.67], [2.2, 9.12, 1.24], [10.61, 7.6, 0.74], [2.07, 6.31, 1.08], [6.24, 8.8, 3.51], [0.71, 4.39, 8.38], [6.22, 7.2, 0.84], [1.82, 9.55, 7.32], [7.28, 6.04, 4.94], [10.52, 9.9, 10.24], [8.81, 9.83, 4.37], [1.12, 5.29, 5.43]], "O": [[0.65, 8.96, 0.43], [8.65, 5.92, 3.83], [6.31, 4.66, 4.48], [5.7, 2.43, 0.33], [9.51, 10.52, 8.88], [7.31, 8.87, 0.1], [7.73, 4.54, 8.64], [4.49, 0.59, 1.81], [5.98, 2.52, 2.88], [5.15, 0.11, 6.61], [5.53, 8.03, 2.15], [0.5, 10.24, 6.28], [2.31, 7.67, 2.21], [3.15, 0.72, 4.44], [5.14, 9.59, 8.96], [1.55, 2.86, 8.72], [0.88, 1.77, 5.36], [4.46, 4.18, 9.85], [2.02, 5.55, 8.43], [2.63, 4.92, 1.91], [1.91, 10.44, 2.33], [4.09, 3.02, 5.19], [0.27, 6.41, 4.37], [5.73, 5.97, 7.51], [9.69, 8.09, 10.25], [5.18, 9.86, 4.27], [7.83, 9.5, 2.93], [4.87, 1.82, 8.81], [1.79, 4.07, 4.4], [7.86, 6.49, 0.35], [2.87, 10.86, 8.23], [6.94, 2.1, 5.49], [10.11, 0.05, 4.25], [9.62, 8.29, 4.8], [3.04, 9.35, 5.98], [9.31, 2.28, 8.82], [3.1, 6.7, 10.77], [9.57, 10.51, 0.64], [0.37, 6.05, 0.61], [0.84, 3.06, 0.27], [5.44, 7.15, 10.24], [0.85, 9.5, 8.94], [10.05, 7.67, 2.36], [2.09, 2.19, 2.78], [7.41, 0.73, 7.9], [2.68, 6.08, 6.03], [10.46, 4.67, 9.55], [7.79, 7.29, 8.72], [3.15, 2.01, 10.7], [1.08, 7.81, 7.02], [6.35, 7.45, 4.68], [8.99, 3.68, 0.35], [8.12, 5.97, 6.51], [10.78, 3.94, 2.31], [3.16, 9.47, 10.79], [3.37, 7.79, 8.2], [7.75, 10.11, 5.71], [9.7, 1.08, 6.67], [1.02, 0.65, 10.42], [7.14, 0.61, 1.43], [5.47, 5.56, 1.24], [0.14, 4.59, 6.71]], "Si": [[1.61, 2.2, 10.19], [7.26, 5.9, 7.92], [5.81, 1.46, 1.66], [2.28, 6.82, 7.48], [8.11, 7.68, 10.3], [10.88, 0.58, 5.64], [8.97, 0.84, 8.18], [4.58, 2.59, 10.19], [9.87, 6.99, 3.8]], "Sr": [[7.49, 4.39, 1.98], [4.08, 4.13, 7.4], [10.8, 1.23, 1.85], [4.28, 6.06, 3.39], [5.43, 8.37, 6.81], [1.31, 8.79, 4.29], [9.78, 8.47, 7.36], [8.96, 3.48, 6.36]]}}, "density": {"method": "The volume that VASP's r²SCAN+rVV10 gave after the learned potential's quench.", "known_error": "It was 4% from the measured density (root mean square) in 45 oxide glasses and dense films.", "g_per_cm3": 3.23}, "thermal_conductivity": {"method": "Calculated by the harmonic theory of Allen and Feldman, in r²SCAN+rVV10 without spin, by our plane-wave PAW DFT code. That relaxed the cell's atoms again at its volume, to 0.003 eV/Å, and found its force constants by perturbation theory, at 500 eV and Γ. They were interpolated to 4×4×4 wavevectors, with the long-ranged forces of the Born charges. A mode's diffusivity sums its couplings to the others by the heat flux, and we gave that sum's delta function a Gaussian's standard deviation of 1.3 meV, which is four spacings of the lower half of the modes. The modes have Bose–Einstein statistics, and the structure is frozen at every temperature. Anharmonicity, the long free paths of sound waves, any electrons' heat and a film's interfaces are left out.", "known_error": "It usually reads low, and it failed its check on films. For about 55 bulk oxide glasses at room temperature, it gave a median 0.8 of the measured value, and 0.65 to 1.1 for eight in ten. About a quarter of those were measured as diffusivities, which we multiplied by our own heat capacities. For 19 oxide and nitride films the median was 0.8 too, but that range was 0.5 to 1.6, and it predicted the changes between one laboratory's films no better than assuming none. In–Zn and In–Ga–Zn oxides read 0.45 to 0.75, and no oxide of Hf or Zr could be checked. Other temperatures are nearly unchecked, and the cold values can be much lower still, as Si₃N₄'s was at 100 K.", "at_300_k_w_per_m_k": 0.957, "along_x_y_and_z_at_300_k_w_per_m_k": [0.861, 1.07, 0.94], "by_temperature_w_per_m_k": {"100 K": 0.454, "150 K": 0.647, "200 K": 0.785, "250 K": 0.884, "300 K": 0.957, "400 K": 1.05, "500 K": 1.11, "600 K": 1.14}}, "dielectric_response": {"method": "Perturbation theory in r²SCAN+rVV10 by our DFT code, on a shifted 2×2×2 mesh, with the ions' part from the harmonic modes at Γ. One soft mode can dominate that part in a cell.", "known_error": "These weren't themselves checked against measurements. In 356 oxide cells both constants were a median 2% above those of a method in VASP, whose static constant erred by about 25% against measured oxides. That one was 1.6 to 1.8 times too high for five of nine films with much La or Zr, and only 0.4 to 0.6 of the four highest measured constants, those of Nb₂O₅, SrTa₂O₆, LaLuO₃ and a bismuth borate.", "electronic_dielectric_constant": 2.66, "static_dielectric_constant": 9.12, "mean_born_charges_e": {"Al": 2.63, "O": -1.79, "Si": 3.11, "Sr": 2.46}}, "run_times": ["r²SCAN+rVV10 relaxation, perturbation theory with a field and Allen–Feldman sums in our DFT code (103 atoms): 457 s on 16 vCPUs (AMD EPYC)."]}